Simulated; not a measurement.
{"formula": "Rb2LiCuH4", "space_group": "Fddd", "property": "spin–orbit splittings at the band edges", "method": {"name": "r²SCAN with spin–orbit coupling", "program": "dft", "known_error": "In our tests on 11 semiconductors with no atom heavier than tellurium, r²SCAN's split-off energies were typically 5% under the measured ones (in Carrier and Wei, arXiv:cond-mat/0403409), while its gaps are usually too narrow, and its spin splittings have had only one test against measurement (Sakano et al., arXiv:1205.3005)."}, "notes": ["The bands, and so the gap, were made self-consistent with spin–orbit coupling, with no atom moved.", "The crystal has an inversion, which with time reversal keeps every level twofold, so no band's spins are split.", "Coordinates of k are in the reciprocal axes of the conventional cell.", "The remaining notes are on the crystal's structure and ground state.", "The gap in r²SCAN is typically 20 to 30% too narrow, by our tests."], "values": {"r²SCAN_gap_without_the_coupling_eV": 2.45, "r²SCAN_gap_with_the_coupling_eV": 2.44, "valence_top_at": "near k = (0.51, 0, 0.04)", "conduction_bottom_at": "near k = (0.49, 0, 0)", "valence_spin_splitting_meV": 0, "valence_spin_splitting_coefficient_α_eV_Å": 0, "conduction_spin_splitting_meV": 0, "conduction_spin_splitting_coefficient_α_eV_Å": 0}, "structure": {"origin_choice": 2, "cell": {"a": 4.706, "b": 11.464, "c": 20.906}, "sites": [["Rb", "16g", 0.125, 0.125, 0.2978], ["Li", "8a", 0.125, 0.125, 0.125], ["Cu", "8b", 0.125, 0.125, 0.625], ["H", "32h", 0.0933, 0.2924, 0.8325]], "relaxed_in": "r²SCAN", "starting_structure": "a calculated one from the Alexandria database"}, "ground_state": {"method": "r²SCAN", "program": "dft", "energy_above_hull_meV_per_atom": 0, "magnetic_order": "none"}, "notes_on_the_results": {"notes": ["Without the coupling, neither edge is a threefold level that lies clear of the other bands, so no split-off energy is given."]}, "run_times": {"this_property": ["r²SCAN+SOC single point with band energies (16 atoms, 48 k-points, with a search for the band edges over many further k-points): 10 s on 16 vCPUs (AMD EPYC)."]}}